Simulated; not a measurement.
{"fragment": "SiCl2", "formula": "SiCl2", "face": "Mo₅Si₃(110)", "about": "Part of a network of reactions for the thermal atomic layer deposition of Mo5Si3 on itself. The slab was cut from the crystal at rev-vdW-DF2's lattice (a = 9.661, c = 4.905 Å), and is 6.8 Å thick, with its lowest 39% of atoms held and Si outermost. In rev-vdW-DF2 it had the lowest surface energy of 18 endings of 3 low-index faces that aren't polar, each in its smallest cell, at chemical potentials midway between those of the film's equilibria with its two neighbouring solids. In rev-vdW-DF2's tests of this slab with Cl, CO and an adatom, a finer k-mesh than the energies' moved an energy of adsorption by up to 0.01 eV (0.7%), a wider cell (where the site was the same) by 0.010 eV (0.5%), and more held layers by 0.11 eV (5.8%), where the percentages are of those energies' mean size.", "method": "Plane-wave PAW DFT. rev-vdW-DF2 made the structures and vibrations, from starts that learned potentials proposed, and r²SCAN+rVV10, optB88-vdW and RPBE are single points on those structures. optB88-vdW is close kin to rev-vdW-DF2, so their agreement shows little, and RPBE has no dispersion, so it binds large fragments too weakly. A star marks what is adsorbed. Each fragment is alone in its cell on a clean face, where a film that grows is crowded and rough. Energies are electronic, with no zero-point energy unless they say so. The slab is Mo30Si24, with its lowest 21 atoms held, in a cell of 1.01 nm² by 22.5 Å, with a dipole correction. Its k-mesh is 2×2 shifted for structures and 3×3 for energies, which are extrapolated from a Gaussian smearing of 0.2 eV. Each energy had a search for lower electronic states. rev-vdW-DF2's also tested for a magnet, and the other methods have spin only where it found one. Free molecules and solids were relaxed in rev-vdW-DF2 too, in cells and meshes of their own, and each method has one cutoff for them and the slab. Atoms count as bonded within 1.22 times the sum of their covalent radii plus 0.1 Å, and hollows of different stacking aren't told apart. Wavenumbers are with the slab held still, so by the reduced mass the stretch of a bond to one of its atoms is too low, by up to about half where that atom is much the lighter.", "search": "The learned potential PET-MAD relaxed 112 starts, which were made by docking it at random sites. It then tried 64 changes to the lowest. Another learned potential relaxed 144 more starts. DFT relaxed 2 of the proposed structures.", "known_errors": ["Against 9 binding energies of H, O and small molecules on Ru, Rh and Ir, derived from measurements, the mean absolute error was 0.33 eV (29% of the mean size) in rev-vdW-DF2, 0.49 (43%) in r²SCAN+rVV10, 0.33 (29%) in optB88-vdW and 0.29 (25%) in RPBE. In rev-vdW-DF2, all of them were too strong. RPBE's error is mostly that of NH₃ and two alkanes, which it binds too weakly or not at all. In rev-vdW-DF2, 7 differences between them of over 0.2 eV (0.61 on average) were 25% off, and 100% had the right sign. So rev-vdW-DF2 missed our pass mark (0.2 eV and 25%, with differences under 50% off and 85% right in sign). Trends between faces are barely tested. No measured case had a halogen, a precursor or a large ligand, or was on Mo or a compound.", "A random 75 early fragments were searched again, about three times as hard and from another seed. In rev-vdW-DF2 that found a state over 0.1 eV lower (3% of a mean formation energy) in 6 of them, by at most 0.8 eV. The larger ones among them had had about 50 to 65 starts on PET-MAD, where later ones have 112."], "first_starts_that_became_something_else_on_PET-MAD": {"SiCl* + Cl*": 31, "2 Cl* + Si*": 9}, "adsorption_energy_eV": {"reaction": "SiCl2(g) → SiCl2*", "rev-vdW-DF2": -2.56, "r²SCAN+rVV10": -2.89, "optB88-vdW": -2.55, "RPBE": -1.82, "range": "1.07 eV, 44% of their mean size (0.34 eV without RPBE)", "signs": "agree"}, "formation_energy_eV": {"reaction": "2 HCl(g) + SiH4(g) → SiCl2* + 3 H2(g)", "rev-vdW-DF2": -2.76, "r²SCAN+rVV10": -2.8, "optB88-vdW": -2.81, "RPBE": -1.9, "range": "0.91 eV, 35% of their mean size (0.05 eV without RPBE)", "signs": "agree"}, "desorption": {"about": "Whole, by detailed balance with an ideal gas, assuming that every collision sticks with no barrier, on 15 sites a nm². It may react sooner. The adsorbate's atoms vibrate harmonically on a rigid slab, with imaginary modes and those under 50 cm⁻¹ raised to that, which understates the entropy of what is loosely bound.", "°C": [200, 300, 400], "rev-vdW-DF2_zero_point_change_on_adsorbing_eV": 0.04, "free_energy_of_adsorption_at_10_Pa_eV": {"rev-vdW-DF2": [-1.26, -1.0, -0.75], "r²SCAN+rVV10": [-1.58, -1.33, -1.07], "optB88-vdW": [-1.25, -0.99, -0.74], "RPBE": [-0.52, -0.26, -0.01]}, "log10_rate_constant_per_s": {"rev-vdW-DF2": [-9.5, -5.0, -1.8], "r²SCAN+rVV10": [-12.9, -7.8, -4.2], "optB88-vdW": [-9.4, -4.9, -1.7], "RPBE": [-1.6, 1.6, 3.8], "range": [11.3, 9.4, 8.0], "range_without_RPBE": [3.5, 2.9, 2.5]}}, "in_rev-vdW-DF2": {"bonded": "Si to 2 Mo", "bonds_to_the_slab_Å": {"Si2–Mo(s)": [2.5, 2.5]}, "own_bonds_Å": {"Cl1–Si2": 2.1, "Si2–Cl3": 2.1}, "bader_charge_e": -0.27, "bader_charges_e": {"Cl1": -0.74, "Si2": 1.21, "Cl3": -0.74}, "work_function_eV": {"clean": 4.92, "with_it": 5.43}, "d_band_centre_of_the_bonded_atoms_when_clean_eV": -0.32, "largest_move_of_a_slab_atom_Å": 0.15, "wavenumbers_cm-1": "34 58 66 120 130 208 240 484 501", "poses_and_their_eV_above_it_on_the_structures_mesh": [["Si to 2 Mo", 0.0], ["Si to 1 Mo and 1 Si", 0.52]], "structure_Å": "Cl1 0.00 0.00 2.50; Si2 1.20 -1.11 1.19; Cl3 2.40 -2.23 2.50; Mo(s) 2.15 -0.08 -0.88; Mo(s) 0.24 -2.14 -0.88"}, "run_times": ["a search for a fragment's poses with the learned potential PET-MAD (57 atoms): 324 s on 16 vCPUs (Intel Xeon).", "relaxations with a learned potential, and not DFT (57 atoms): 25 s on one shared H100.", "rev-vdW-DF2 relaxation of a slab, 3 runs (54 to 57 atoms): 20 to 76 s each on 16 vCPUs (AMD EPYC, Intel Xeon).", "rev-vdW-DF2 single point on a slab, with a search for lower electronic states, 3 runs (54 to 57 atoms): 14 to 271 s each on 16 vCPUs (AMD EPYC, Intel Xeon).", "r²SCAN+rVV10 single point on a slab, with a search for lower electronic states, 2 runs (54 to 57 atoms): 105 to 116 s each on 16 vCPUs (AMD EPYC, Intel Xeon).", "optB88-vdW single point on a slab, with a search for lower electronic states, 2 runs (54 to 57 atoms): 19 to 22 s each on 16 vCPUs (AMD EPYC).", "RPBE single point on a slab, with a search for lower electronic states, 2 runs (54 to 57 atoms): 16 to 35 s each on 16 vCPUs (AMD EPYC, Intel Xeon).", "rev-vdW-DF2 force constants of an adsorbate by finite differences in the DFT code (57 atoms): 136 s on 16 vCPUs (AMD EPYC)."]}